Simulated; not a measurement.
{"formula": "Mg3AuZn2", "space_group": "Cmmm", "property": "optical response and colour of a metal", "method": {"name": "r²SCAN", "program": "dft", "known_error": "In our tests on 21 metals, its reflectance near 633 nm missed the measured one by 4 percentage points in the median, but by 19 to 28 in copper, TiN and AuAl₂, and in an earlier test by 38 in VN."}, "notes": ["The spectrum is that of independent particles, without local fields or spin–orbit coupling. The free electrons' damping isn't calculated, but taken as 0.1 eV. The transitions between bands are smeared by 0.1 eV, and their lifetimes, which would smooth peaks and dips, are left out.", "A reflectance is a flat surface's at normal incidence, and the colour is that of its mirror reflection in daylight. They and ε are means over polarisations. The film is free-standing and has that mean ε, and the sunlight is AM1.5G. The sphere is far smaller than the wavelength, and a value for a range is a mean over photon energy. The dip is the lowest clear local minimum from 390 to 750 nm, and its place is only rough.", "The lowest plasmon is taken as the first energy at which ε₁ rises through zero with an ε₂ under 2, or under 5 if that zero is sharp. The strongest peak of energy loss can lie far higher. Over 8 eV ε₁ often grazes zero, so the plasmon can be many eV wide, and another zero could have counted. Its energy hasn't been tested against measurement."], "structure": {"cell": {"a": 4.551, "b": 13.676, "c": 3.348}, "sites": [["Mg", "2a", 0, 0, 0], ["Mg", "4i", 0, 0.3363, 0], ["Au", "2c", 0.5, 0, 0.5], ["Zn", "4j", 0, 0.1703, 0.5]], "relaxed_in": "r²SCAN", "starting_structure": "a calculated one from the Alexandria database"}, "values": {"unscreened_plasma_energy_of_free_electrons_eV": 8.21, "least_unscreened_plasma_energy_over_polarisations_eV": 8.13, "polarisation_of_plasmon_and_onset": "none, as they are those of the mean ε", "lowest_plasmon_eV": 11.28, "interband_onset_eV": null, "reflectance_percent": {"450 nm": 81, "550 nm": 89, "633 nm": 89, "650 nm": 89}, "permittivity_at_633_nm": {"ε1": -33, "ε2": 12}, "dip_in_reflectance": {"wavelength_nm": 410, "reflectance_percent": 75}, "interband_ε2": {"0.5 eV": 76, "0.75 eV": 54, "1 eV": 63, "1.25 eV": 55, "1.5 eV": 29, "2 eV": 9.9, "3 eV": 6.6, "5 eV": 2.1}, "plasmonic_quality_−ε1/ε2_at_633_nm": 2.8, "colour_CIELAB": {"L*": 96, "a*": -2, "b*": 5, "C*": 6}, "sunlight_absorbed_by_an_opaque_piece_percent": 13, "daylight_through_a_10_nm_film_percent": 24, "width_of_hyperbolic_range_eV": 0.0, "absorption_of_a_small_sphere_in_water_um2_per_um3": {"400 to 700 nm": 9.0, "700 to 1350 nm": 1.3}, "mean_interband_ε2_from_800_to_2500_nm": 54}, "ground_state": {"method": "r²SCAN", "program": "dft", "energy_above_hull_meV_per_atom": 75, "magnetic_order": "none"}, "notes_on_the_results": {"notes": ["The free electrons' plasma energy is 8.21 eV (8.3 along a, 8.2 along b and 8.1 along c). With the transitions between bands, the lowest plasmon lies at 11.28 eV, where the mean ε₁ rises through zero and ε₂, with the free electrons' part, is 0.91.", "Up to 8 eV, the mean ε₂ of the transitions between bands has a local peak of 6.6 at 3.0 eV. It is already over 1 at 0.3 eV, the lowest energy that is looked at, so no onset is given. A clear window, in which it stays under 1 just above the plasmon, is looked for only where the plasmon lies under 5 eV.", "The absorption of a small sphere of it in water has no strong, clear peak between 0.5 and 5 eV, but rises to 235 μm² per μm³ by 5 eV. The sphere's plasmon needs ε₁ near −3.5 and a small ε₂."]}, "run_times": {"this_property": ["r²SCAN single point with independent-particle optics (6 atoms, 560 k-points, 140-point k-mesh for the optics, 71 bands, k·p interpolation between the k-points): 52 s on 4 vCPUs (AMD EPYC)."]}}